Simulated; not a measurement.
{"formula": "ScAuAs2", "space_group": "P4/nmm", "property": "electric field gradients and quadrupole couplings", "method": {"name": "r²SCAN", "program": "dft", "known_error": "These runs use's own PAW data, which differ from the ground state's."}, "notes": ["The gradients are for atoms at rest. Vzz is the tensor's principal value of largest size. A coupling is the size of eQVzz/h, for the isotope's tabulated quadrupole moment Q (Stone, IAEA, INDC(NDS)-0833, 2021). A site's number counts its element's sites in the structure's order.", "Spin–orbit coupling is left out, which can move the gradients at and beside Au. In our tests it moved some heavy elements' by next to nothing, and Bi's in Bi₂Se₃ by over half."], "caution": "Some of these results are doubtful; see the notes after them.", "structure": {"origin_choice": 2, "cell": {"a": 3.875, "c": 9.96}, "sites": [["Sc", "2c", 0.25, 0.25, 0.2771], ["Au", "2a", 0.75, 0.25, 0], ["As", "2b", 0.75, 0.25, 0.5], ["As", "2c", 0.25, 0.25, 0.7952]], "relaxed_in": "r²SCAN", "starting_structure": "a guess, made by putting other elements into a known structure and scaling its cell"}, "values": {"sites": {"Sc": {"Vzz_1e21_V_per_m2": 1.52, "asymmetry": 0.0, "isotope": "45Sc", "quadrupole_coupling_size_MHz": 8.08, "highest_NQR_line_MHz": 1.73}, "Au": {"Vzz_1e21_V_per_m2": 10.3, "asymmetry": 0.0, "Vzz_axis": "along c", "isotope": "197Au", "quadrupole_coupling_size_MHz": 136, "highest_NQR_line_MHz": 68.2}, "As1": {"Vzz_1e21_V_per_m2": -23.7, "asymmetry": 0.0, "isotope": "75As", "quadrupole_coupling_size_MHz": 178, "highest_NQR_line_MHz": 89.2}, "As2": {"Vzz_1e21_V_per_m2": 23.5, "asymmetry": 0.0, "isotope": "75As", "quadrupole_coupling_size_MHz": 177, "highest_NQR_line_MHz": 88.5}}}, "ground_state": {"method": "r²SCAN", "program": "dft", "energy_above_hull_meV_per_atom": 169, "magnetic_order": "none"}, "notes_on_the_results": {"notes": ["By Löwdin's projections in the DFT code, Au's d orbitals hold 9.70 electrons, and dxy + dx²−y² − (dxz + dyz)/2 − dz² is +0.01, with z along the axis of Vzz. These counts move charge from anions to cations, so they compare only between sites with like neighbours, and to about 0.03 electron. A positive imbalance makes Vzz more positive, but uneven p orbitals, which aren't counted, often outweigh it.", "The gradient at Au is less sure than the known error says. Those of linear gold(I) were 11 to 38% too small, and those of square-planar gold(III) up to 1.9 mm/s off, most of all where the measured one is near zero.", "At Sc, As1 and As2, a coarser mesh of k-points may change the gradient by up to a quarter, or by 0.04 × 10²¹ V/m² where it is small.", "The remaining notes are on the crystal's structure and ground state.", "The crystal's relaxation moved far from the starting structure."]}, "run_times": {"this_property": ["r²SCAN single point with electric field gradients (8 atoms, 2,700 k-points): 61 s on 4 vCPUs (Intel Xeon).", "r²SCAN single point with electric field gradients on a coarser k-mesh as a check (8 atoms, 1,280 k-points): 60 s on 4 vCPUs (Intel Xeon).", "r²SCAN single point (8 atoms, 588 k-points): 21 s on 4 vCPUs (AMD EPYC).", "Together these used 9.5 vCPU-minutes."]}}